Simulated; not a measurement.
{"material": "ZrO2 with La on 6.25% of the cation sites and Nb on 6.25% of the cation sites, as a (001) film at -2% biaxial strain", "series": ["Fluorite oxides with 2 La on cation sites and 2 Nb on cation sites, in a cell of 32 formula units, as a (001) film at -2% strain: the host changes", "ZrO2 with 2 X on cation sites and 2 Nb on cation sites, in a cell of 32 formula units, as a (001) film at -2% strain: the element X changes", "ZrO2 with 2 La on cation sites and 2 Nb on cation sites, in a cell of 32 formula units, as a (001) film: the strain changes"], "method": "Plane-wave PAW DFT in our DFT code, with static nuclei, in a neutral periodic cell of 32 formula units, Zr28La2Nb2O64. Structures were searched with the learned potential PET-MAD, which also proposed the steps, and relaxed on r²SCAN+rVV10's forces at the k-point (¼, ¼, ¼). Values in r²SCAN, PBEsol and LDA are each relaxed again in that functional, on its own lattice, and HSE06's are single points on the r²SCAN+rVV10 structures. Energies, gaps and charges are taken on four k-points that include Γ, after a search for lower electronic states, which also tries spin in the main method, and in the others if the gap is narrow. A gap is between the last filled and the first empty level there, a defect's included. The smooth cutoff is centred at 570 eV, or 510 eV in HSE06. The film is a bulk cell with no surfaces, whose plane is held at this strain from the same composition's stress-free polar phase (positive is tensile). It can stretch and shear out of that plane. The polar phase's long axis is a, its polar and spacer layers alternate along b, and its polar axis is c. Space groups are those of the pure oxides. The starting state was tested for a plateau by relaxing its atoms further, towards 0.001 eV/Å, and then its cell if they moved, and any fall of over 0.5 meV per formula unit was kept. The reversed states and any minimum on a route weren't tested so. The cations are in one fixed quasi-random arrangement. Coordinations are Hoppe's effective ones, with their weighted bond lengths. The dopants' and vacancies' sites aren't searched again in the reversed state, so it can differ in energy. Uniform reversal is a climbing elastic band on which the rows of anions along c are held in step, as is the ions' net shift along a and b. The atoms are otherwise free. A barrier is its top over the starting state. That top wasn't tested for a second unstable direction, so a lower way may lie beside it. The polarisation is half the charge that a reversal moves along c, by Berry phases. Those phases, and the images' and the reversed state's energies, are at (¼, ¼, ¼). The steepest slope is the field along c at which the band's own path would run downhill throughout. Nothing is relaxed in a field, so it only estimates the intrinsic coercive field. Real films switch by nuclei and moving walls, at lower fields. The free path holds no atoms, and its barrier depends on the cell's size. It was searched with PET-MAD, on which its way between the saddles rests. The other methods have only the saddle that is highest in the main one.", "known_errors": ["The checks against measurements give mean differences, for r²SCAN+rVV10 unless another method is named. Our marks were set beforehand. A value's is in brackets, and changes between compositions or stresses have to be within 50% of their size, with 80% going the right way.", "The polarisation by the tetragonal route, against spontaneous ones inferred from Y-doped HfO2 films: 12% off on 3 values (mark 20%). This met our marks.", "That polarisation, against √3 times the remanent one of (111) HfO2 films with Ce, Y or Zr: 2.1 times as large on 5 values (mark 20%); the changes are 46% off; 2 of 2 go the right way. This missed our marks. A remanent value counts only the part of a film that is polar and switches.", "The steepest slope of a uniform reversal's energy against its polarisation, on the route where it's least, against the coercive fields along c of (111) HfO2 films with Ce, Y or Zr: 7.7 times as large on 5 values (mark 50%). This missed our marks. Films switch by nuclei and moving walls.", "Barriers have no measured values. Other dopants weren't checked, nor the effects of vacancies or strain.", "VASP's r²SCAN+rVV10 differs by 4% on 22 barriers (of 74 meV per formula unit on average).", "In undoped crystals, on 24 barriers (of 106 meV per formula unit on average), the differences from the RPA are 5% for r²SCAN+rVV10, 7% for r²SCAN, 5% for PBEsol, 9% for LDA and 12% for HSE06.", "The free path is searched twice, the second time harder, and the lower sound one is kept. ", "Our DFT code warns that the Berry phases' mesh is coarse, but 2×2×4 k-points changed 15 polarisations by 0.3% at most.", "Another quasi-random arrangement of the dopants changed 48 uniform barriers by 11% on average, and 37 meV per formula unit at most."], "starting_state": {"r²SCAN+rVV10": {"a_b_c_A": [5.187, 4.995, 5.19], "angles_deg": [89.4, 89.7, 90.0], "volume_per_cation_site_A3": 33.62, "by_element": {"La": {"coordination": 6.8, "bond_A": 2.357, "bader_charge_e": 2.14}, "Zr": {"coordination": 6.7, "bond_A": 2.133, "bader_charge_e": 2.68}, "Nb": {"coordination": 6.5, "bond_A": 2.034, "bader_charge_e": 2.88}, "O": {"coordination": 3.3, "bond_A": 2.129, "bader_charge_e": -1.33}}, "mean_anion_shifts_from_fluorite_A": {"tetragonal_along_a": 0.34, "polar_along_c": 0.294, "antipolar_along_c": 0.286}, "mean_stress_in_the_plane_GPa": -9.0}, "gap_eV": {"r²SCAN+rVV10": 3.55, "HSE06": 4.64}}, "uniform_reversal": {"by the tetragonal structure": {"motion": "The threefold oxygens go back through their fluorite sites, and the same layers end polar.", "barrier_meV_per_formula_unit": {"r²SCAN+rVV10": 26.8, "r²SCAN": 26.2, "HSE06": 23.2}, "polarisation_uC_per_cm2": {"r²SCAN+rVV10": 57.5, "r²SCAN": 55.8, "PBEsol": 57.4, "LDA": 58.0}, "steepest_slope_as_a_field_there_and_back_MV_per_cm": {"r²SCAN+rVV10": [7.6, 7.9], "r²SCAN": [7.5, 7.5], "PBEsol": [7.2, 7.4], "LDA": [7.3, 8.1]}, "reversed_state's_energy_meV_per_formula_unit": {"r²SCAN+rVV10": -7.0, "r²SCAN": -6.9, "PBEsol": -6.7, "LDA": -6.9}, "r²SCAN+rVV10": {"tetragonal_minimum": "yes", "anions'_mean_travel_against_the_cations_A": 0.588, "effective_charge_of_an_anion_over_that_travel_e": -2.05, "images": {"charge_switched_uC_per_cm2": [0.0, 7.5, 15.8, 26.0, 34.2, 44.5, 57.0, 70.0, 80.6, 88.1, 99.2, 107.6, 115.0], "energy_meV_per_formula_unit": [0.0, 5.9, 18.9, 26.7, 21.9, 8.4, -1.1, 6.7, 18.5, 21.9, 12.9, -0.9, -7.0], "largest_force_left_eV_per_A": 0.04}}, "top": {"r²SCAN+rVV10": {"a_b_c_A": [5.187, 4.995, 5.194], "angles_deg": [89.3, 89.2, 90.0], "volume_per_cation_site_A3": 33.64, "by_element": {"La": {"coordination": 7.5, "bond_A": 2.381, "bader_charge_e": 2.14}, "Zr": {"coordination": 6.5, "bond_A": 2.13, "bader_charge_e": 2.69}, "Nb": {"coordination": 5.4, "bond_A": 1.983, "bader_charge_e": 2.86}, "O": {"coordination": 3.2, "bond_A": 2.126, "bader_charge_e": -1.33}}, "mean_anion_shifts_from_fluorite_A": {"tetragonal_along_a": 0.288, "polar_along_c": 0.152, "antipolar_along_c": 0.117}, "mean_stress_in_the_plane_GPa": -9.6}, "gap_eV": {"r²SCAN+rVV10": 3.7, "HSE06": 4.8}}}, "with the layers changing roles": {"motion": "The spacer layers turn polar as the polar ones turn into spacers. Halfway is the Pbcn structure, or the tetragonal one where the antipolar shift vanishes.", "barrier_meV_per_formula_unit": {"r²SCAN+rVV10": 30.0, "r²SCAN": 28.8, "PBEsol": 27.1, "HSE06": 26.2}, "polarisation_uC_per_cm2": {"r²SCAN+rVV10": 58.0, "r²SCAN": 56.3, "PBEsol": 58.0, "LDA": 58.7}, "steepest_slope_as_a_field_there_and_back_MV_per_cm": {"r²SCAN+rVV10": [7.7, 8.9], "r²SCAN": [7.4, 8.4], "PBEsol": [7.1, 8.3], "LDA": [7.4, 7.9]}, "reversed_state's_energy_meV_per_formula_unit": {"r²SCAN+rVV10": -3.2, "r²SCAN": -3.1, "PBEsol": -2.8, "LDA": -2.5}, "antipolar_shift_near_halfway_A": {"r²SCAN+rVV10": 0.01, "r²SCAN": 0.01, "PBEsol": 0.01, "LDA": 0.01}, "r²SCAN+rVV10": {"anions'_mean_travel_against_the_cations_A": 0.593, "effective_charge_of_an_anion_over_that_travel_e": -2.05, "images": {"charge_switched_uC_per_cm2": [0.0, 12.2, 26.8, 35.7, 44.4, 52.1, 59.0, 64.1, 71.1, 79.8, 89.2, 103.8, 116.1], "energy_meV_per_formula_unit": [0.0, 13.9, 28.3, 23.7, 14.7, 8.5, 7.2, 8.9, 14.6, 24.0, 29.7, 13.0, -3.2], "largest_force_left_eV_per_A": 0.03}}, "top": {"r²SCAN+rVV10": {"a_b_c_A": [5.187, 4.995, 5.191], "angles_deg": [89.4, 91.2, 90.0], "volume_per_cation_site_A3": 33.62, "by_element": {"La": {"coordination": 7.5, "bond_A": 2.379, "bader_charge_e": 2.15}, "Zr": {"coordination": 6.5, "bond_A": 2.129, "bader_charge_e": 2.69}, "Nb": {"coordination": 5.9, "bond_A": 2.006, "bader_charge_e": 2.88}, "O": {"coordination": 3.2, "bond_A": 2.126, "bader_charge_e": -1.33}}, "mean_anion_shifts_from_fluorite_A": {"tetragonal_along_a": 0.287, "polar_along_c": -0.15, "antipolar_along_c": 0.119}, "mean_stress_in_the_plane_GPa": -9.7}, "gap_eV": {"r²SCAN+rVV10": 3.55, "HSE06": 4.65}}}, "across the cation planes": {"motion": "The threefold oxygens go on through a plane of cations, by the Pbcm structure. That moves charge the opposite way to the other two routes.", "barrier_meV_per_formula_unit": {"r²SCAN+rVV10": 100.6, "r²SCAN": 109.6, "PBEsol": 104.2, "LDA": 106.4, "HSE06": 127.4}, "polarisation_uC_per_cm2": {"r²SCAN+rVV10": 65.8, "r²SCAN": 66.9, "PBEsol": 66.6, "LDA": 68.0}, "steepest_slope_as_a_field_there_and_back_MV_per_cm": {"r²SCAN+rVV10": [12.7, 11.6], "r²SCAN": [13.4, 12.2], "PBEsol": [13.7, 12.5], "LDA": [14.8, 13.7]}, "reversed_state's_energy_meV_per_formula_unit": {"r²SCAN+rVV10": 1.3, "r²SCAN": 1.3, "PBEsol": 0.9, "LDA": 0.9}, "r²SCAN+rVV10": {"anions'_mean_travel_against_the_cations_A": 0.707, "effective_charge_of_an_anion_over_that_travel_e": -1.95, "images": {"charge_switched_uC_per_cm2": [0.0, 7.7, 17.6, 30.4, 46.4, 65.4, 83.3, 99.4, 113.0, 123.7, 131.6], "energy_meV_per_formula_unit": [0.0, 6.0, 26.7, 60.4, 89.7, 100.2, 89.8, 61.8, 29.8, 7.6, 1.3], "largest_force_left_eV_per_A": 0.07}}, "top": {"r²SCAN+rVV10": {"a_b_c_A": [5.187, 4.995, 5.152], "angles_deg": [90.6, 89.7, 90.0], "volume_per_cation_site_A3": 33.38, "by_element": {"La": {"coordination": 6.8, "bond_A": 2.391, "bader_charge_e": 2.13}, "Zr": {"coordination": 6.2, "bond_A": 2.122, "bader_charge_e": 2.67}, "Nb": {"coordination": 5.7, "bond_A": 1.983, "bader_charge_e": 2.85}, "O": {"coordination": 3.0, "bond_A": 2.106, "bader_charge_e": -1.32}}, "mean_anion_shifts_from_fluorite_A": {"tetragonal_along_a": 0.371, "polar_along_c": 0.639, "antipolar_along_c": 0.641}, "mean_stress_in_the_plane_GPa": -5.6}, "gap_eV": {"r²SCAN+rVV10": 3.64, "HSE06": 4.71}}}}, "easiest_uniform_route": {"r²SCAN+rVV10": "by the tetragonal structure", "r²SCAN": "by the tetragonal structure", "LDA": "by the tetragonal structure", "HSE06": "by the tetragonal structure"}, "lowest_free_path_found": {"search": "PET-MAD relaxed 14 paths, towards 3 reversed states. The one that was kept, by its r²SCAN+rVV10 top, began as the route by the tetragonal structure, taken as a moving front. It has 2 high summits in PET-MAD, of which r²SCAN+rVV10 refined 1.", "barrier_meV_per_formula_unit": {"r²SCAN+rVV10": 17.5, "r²SCAN": 17.4, "PBEsol": 14.9, "LDA": 10.2, "HSE06": 15.8}, "r²SCAN+rVV10": {"barrier_eV_per_cell": 0.56, "barrier_over_the_lowest_uniform_one": 0.65, "rows_of_oxygen_at_the_top": {"under a fifth of the way": 3, "on their way": 5, "over four fifths of the way": 0}}, "top": {"r²SCAN+rVV10": {"a_b_c_A": [5.187, 4.995, 5.202], "angles_deg": [88.2, 89.6, 90.0], "volume_per_cation_site_A3": 33.68, "by_element": {"La": {"coordination": 7.6, "bond_A": 2.393, "bader_charge_e": 2.15}, "Zr": {"coordination": 6.6, "bond_A": 2.132, "bader_charge_e": 2.69}, "Nb": {"coordination": 5.9, "bond_A": 2.008, "bader_charge_e": 2.87}, "O": {"coordination": 3.2, "bond_A": 2.129, "bader_charge_e": -1.33}}, "mean_anion_shifts_from_fluorite_A": {"tetragonal_along_a": 0.298, "polar_along_c": 0.183, "antipolar_along_c": 0.142}, "mean_stress_in_the_plane_GPa": -8.7}, "gap_eV": {"r²SCAN+rVV10": 3.58, "HSE06": 4.67}}}, "changes": {"from": "ZrO2 with La on 6.25% of the cation sites and Nb on 6.25% of the cation sites, as a (001) film at 0% biaxial strain", "the barrier to uniform reversal by the tetragonal structure, in meV per formula unit": {"r²SCAN+rVV10": 2.8, "r²SCAN": 2.7, "PBEsol": 0.3, "HSE06": 1.9, "methods_agree_on_the_sign": "no"}, "the barrier to uniform reversal with the layers changing roles, in meV per formula unit": {"r²SCAN+rVV10": 6.6, "PBEsol": 4.2, "LDA": 0.7, "HSE06": 5.0, "methods_agree_on_the_sign": "too close to tell among these, but there is no value in r²SCAN", "note": "The other case's record lists a doubt on this."}, "the barrier to uniform reversal across the cation planes, in meV per formula unit": {"r²SCAN+rVV10": -20.0, "r²SCAN": -24.4, "PBEsol": -20.6, "LDA": -15.2, "HSE06": -26.7, "methods_agree_on_the_sign": "yes"}, "the barrier on the lowest free path found, in meV per formula unit": {"r²SCAN+rVV10": -0.6, "r²SCAN": 1.6, "PBEsol": -2.7, "LDA": -5.5, "HSE06": 0.5, "methods_agree_on_the_sign": "too close to tell", "note": "The two paths lead to different reversed states, by different routes, which the methods can rank differently."}, "the polarisation that reverses by the tetragonal structure, in μC/cm²": {"r²SCAN+rVV10": 6.7, "r²SCAN": 7.4, "PBEsol": 6.0, "LDA": 4.5, "methods_agree_on_the_sign": "yes"}, "the polarisation that reverses across the cation planes, in μC/cm²": {"r²SCAN+rVV10": -2.0, "r²SCAN": -2.8, "PBEsol": -1.2, "LDA": 0.4, "methods_agree_on_the_sign": "no"}}, "r²SCAN+rVV10_structure_at_the_top_by_the_tetragonal_structure": {"cell_A": [[10.374, 0.0, 0.0], [0.0, 9.991, 0.0], [0.141, 0.126, 10.387]], "fractional_positions": {"La": "0.0049 0.0018 0.0162; 0.5074 0.4993 0.5137", "Zr": "0.0086 0.0044 0.5106; 0.9924 0.2500 0.2634; 0.9945 0.2458 0.7556; 0.0030 0.5022 0.0109; 0.0104 0.5039 0.5109; 0.9919 0.7430 0.2624; 0.9908 0.7456 0.7578; 0.2451 0.0087 0.2579; 0.2427 0.0060 0.7549; 0.2618 0.2426 0.0022; 0.2579 0.2467 0.5087; 0.2406 0.5056 0.7619; 0.2627 0.7462 0.0087; 0.2557 0.7519 0.5089; 0.5093 0.0044 0.0129; 0.5066 0.0016 0.5085; 0.4938 0.2453 0.2592; 0.4931 0.2393 0.7592; 0.5080 0.5063 0.0068; 0.4925 0.7447 0.2545; 0.7400 0.0107 0.2606; 0.7481 0.0021 0.7633; 0.7581 0.2514 0.0092; 0.7636 0.2448 0.5132; 0.7404 0.5097 0.2539; 0.7477 0.5050 0.7608; 0.7597 0.7516 0.0097; 0.7638 0.7449 0.5044", "Nb": "0.2405 0.5053 0.2537; 0.4928 0.7478 0.7582", "O": "0.1453 0.1469 0.1457; 0.1086 0.1416 0.3903; 0.1412 0.1294 0.6336; 0.1229 0.1490 0.8784; 0.0811 0.4046 0.1707; 0.1699 0.4007 0.4008; 0.0979 0.3840 0.6509; 0.1664 0.3988 0.9173; 0.1492 0.6316 0.1413; 0.1059 0.6409 0.3910; 0.1439 0.6311 0.6370; 0.1020 0.6372 0.8900; 0.1056 0.8809 0.1786; 0.1709 0.9024 0.4197; 0.0884 0.8874 0.6588; 0.1719 0.8830 0.9003; 0.3909 0.1256 0.1366; 0.3573 0.1008 0.3934; 0.3914 0.1206 0.6352; 0.3622 0.1023 0.8891; 0.3253 0.3710 0.1601; 0.4038 0.3415 0.4017; 0.3423 0.3652 0.6598; 0.4188 0.3498 0.9151; 0.3912 0.6168 0.1373; 0.3436 0.6145 0.3746; 0.3886 0.6323 0.6555; 0.3555 0.6075 0.8934; 0.3491 0.8723 0.1437; 0.4204 0.8466 0.4110; 0.3418 0.8675 0.6524; 0.4233 0.8480 0.9020; 0.6381 0.1348 0.1302; 0.6047 0.1314 0.3803; 0.6433 0.1244 0.6308; 0.6083 0.1406 0.8859; 0.5798 0.3964 0.1640; 0.6739 0.3800 0.3986; 0.6050 0.3802 0.6803; 0.6698 0.4079 0.9248; 0.6393 0.6346 0.1263; 0.6198 0.6467 0.3730; 0.6468 0.6437 0.6448; 0.6004 0.6456 0.8807; 0.5925 0.8926 0.1650; 0.6687 0.8987 0.4213; 0.5795 0.8889 0.6742; 0.6626 0.9015 0.9198; 0.8786 0.1313 0.1524; 0.8577 0.1090 0.3955; 0.8952 0.1161 0.6404; 0.8527 0.1273 0.8813; 0.8403 0.3734 0.1491; 0.9231 0.3521 0.4168; 0.8462 0.3644 0.6547; 0.9169 0.3626 0.9027; 0.8930 0.6243 0.1364; 0.8605 0.6053 0.3882; 0.8949 0.6160 0.6383; 0.8533 0.6137 0.8928; 0.8417 0.8654 0.1587; 0.9197 0.8529 0.4116; 0.8348 0.8631 0.6503; 0.8953 0.8595 0.8874"}}, "run_times": ["tighter r²SCAN+rVV10 relaxations of the phases in our DFT code, 6 runs (96 atoms): 55 to 97 s each on 8 vCPUs (AMD EPYC 9755, Intel Xeon).", "one route's r²SCAN+rVV10 relaxations and elastic bands in our DFT code, with starts and steps from PET-MAD, 3 runs (96 atoms): 660 to 976 s each on 8 vCPUs (AMD EPYC 9755).", "a search for paths with PET-MAD, and its r²SCAN+rVV10 saddles in our DFT code, 2 runs (96 atoms): 1,168 to 1,343 s each on 16 vCPUs (AMD EPYC 9755, Intel Xeon 6975P-C).", "r²SCAN+rVV10 single points in our DFT code, with a search for lower electronic states and Bader charges (96 atoms): 1,769 s on 8 vCPUs (AMD EPYC 9755).", "the phases, bands and saddle relaxed again in r²SCAN, in our DFT code, with steps from PET-MAD (96 atoms): 2,127 s on 8 vCPUs (AMD EPYC 9755).", "tighter r²SCAN relaxations of the phases in our DFT code (96 atoms): 406 s on 8 vCPUs (AMD EPYC 9755).", "r²SCAN single points in our DFT code, with a search for lower electronic states (96 atoms): 675 s on 8 vCPUs (AMD EPYC 9755).", "the phases, bands and saddle relaxed again in PBEsol, in our DFT code, with steps from PET-MAD (96 atoms): 1,197 s on 8 vCPUs (AMD EPYC 9755).", "tighter PBEsol relaxations of the phases in our DFT code (96 atoms): 208 s on 8 vCPUs (AMD EPYC 9755).", "PBEsol single points in our DFT code, with a search for lower electronic states (96 atoms): 167 s on 8 vCPUs (AMD EPYC 9755).", "the phases, bands and saddle relaxed again in LDA, in our DFT code, with steps from PET-MAD (96 atoms): 1,452 s on 8 vCPUs (AMD EPYC 9755).", "tighter LDA relaxations of the phases in our DFT code (96 atoms): 200 s on 8 vCPUs (AMD EPYC 9755).", "LDA single points in our DFT code, with a search for lower electronic states (96 atoms): 165 s on 8 vCPUs (AMD EPYC 9755).", "HSE06 single points in our DFT code, with a search for lower electronic states (96 atoms): 64 s on one H100.", "r²SCAN+rVV10 single points in our DFT code, with a search for lower electronic states and Berry phases (96 atoms): 1,853 s on 8 vCPUs (AMD EPYC 9755).", "r²SCAN single points in our DFT code, with a search for lower electronic states and Berry phases (96 atoms): 2,030 s on 8 vCPUs (AMD EPYC 9755).", "PBEsol single points in our DFT code, with a search for lower electronic states and Berry phases (96 atoms): 582 s on 8 vCPUs (AMD EPYC 9755).", "LDA single points in our DFT code, with a search for lower electronic states and Berry phases (96 atoms): 468 s on 8 vCPUs (AMD EPYC 9755)."]}